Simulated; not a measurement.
{"formula": "Ba6PdN", "space_group": "C2/m", "property": "orbital make-up of the electronic states", "method": {"name": "r²SCAN+rVV10, with Löwdin's projections of the states", "program": "our DFT code", "known_error": "In our tests on 61 crystals, our DFT code and VASP agreed within 0.05 eV on a centre and 1 point on a share nine times in ten, but another choice of orbitals often changes a share by 10 to 60% of itself, and typically moves a centre by 0.1 eV, or by 0.3 for an early metal's d and 0.7 for a metal's p."}, "notes": ["Our DFT code projects the states on free atoms' orbitals, made orthogonal by Löwdin's method, and our own script averages over energy, so counts and shares are approximate.", "The remaining notes are on the crystal's structure and ground state.", "r²SCAN+rVV10 can give a metal moments that are too large, or that the real one lacks, and can choose the wrong order."], "caution": "Some of these results are doubtful; see the notes after them.", "structure": {"cell": {"a": 7.7, "b": 13.415, "c": 7.391, "beta": 109.06}, "sites": [["Ba", "4i", 0.2561, 0, 0.7091], ["Ba", "8j", 0.2085, 0.356, 0.7424], ["Pd", "2a", 0, 0, 0], ["N", "2d", 0, 0.5, 0.5]], "relaxed_in": "r²SCAN+rVV10", "starting_structure": "a calculated one from the Alexandria database"}, "values": {"filled_shells": null, "shares_at_the_fermi_level_percent": null}, "ground_state": {"method": "r²SCAN+rVV10", "program": "our DFT code", "energy_above_hull_meV_per_atom": 50, "magnetic_order": "ferromagnetic", "kind_of_order_is_decided_in_this_method": false}, "notes_on_the_results": {"notes": ["A run for this analysis departs from the ground state's: a moment differs by 1.14 μB. So one of the two isn't converged, or they are in different states. For that reason its figures, which follow, don't count as the crystal's values. Filled states per atom, of the shells that this analysis covers, with their centre, and in brackets their mean energies around the 10% and the 90% mark: Ba 5p, 6.0 electrons at −14.32 eV (−14.76 to −13.95); Pd 4d, 9.7 electrons at −3.01 eV (−3.15 to −2.86); N 2p, 4.8 electrons at −2.12 eV (−2.44 to −1.47). Energies are from the Fermi level, and states are counted down to −12 eV, or −17 for Ba 5p. A shell may have gaps between its marks, and a little weight in a distant band can pull either one far out.", "A run for this analysis departs from the ground state's: a moment differs by 1.14 μB. So one of the two isn't converged, or they are in different states. For that reason its figures, which follow, don't count as the crystal's values. States at the Fermi level, per eV and per atom of each element: Ba 5d 0.623, Pd 4d 0.032 and N 2p 0.223. So the states there are 70% Ba 5d, 1% Pd 4d, 4% N 2p and 25% in other orbitals. The d shell of Ba is wide enough to take in part of its neighbours' states, so its share can be too high. All the states, of both spins, per eV and atom: 0.664 at the Fermi level. Below it they average 0.634 over 0.3 eV and 0.585 over 1.5 eV, and above it 0.853 and 1.260. Within 1.5 eV of the Fermi level, and averaged over about 0.1 eV, that density is highest (1.74) at +1.45 eV. It is lowest (0.10) at −1.45 eV.", "The remaining notes are on the crystal's structure and ground state.", "The magnetic order is undecided, since no order with opposed spins was tried."]}, "run_times": {"this_property": ["Our DFT code, r²SCAN+rVV10 single point with density of states, 4 runs (8 atoms, 1,210-point k-mesh for the density of states, spin-polarised): from 5.8 min (180 k-points) to 10 min (648 k-points) on 16 vCPUs (AMD EPYC), summing to 32 min.", "Our DFT code, r²SCAN+rVV10 single point with density of states, 2 runs (8 atoms, 648 k-points, 1,210-point k-mesh for the density of states, spin-polarised): 11 to 12 min each on 32 vCPUs (AMD EPYC).", "Together these used 21 vCPU-hours.", "Of these, the runs added for the analysis of the shells (methods run: r²SCAN+rVV10) used 10 vCPU-hours.", "Of these, the runs added for the analysis of the Fermi level (methods run: r²SCAN+rVV10) used 11 vCPU-hours.", "A calculation may also rest on runs that weren't added for it."]}}